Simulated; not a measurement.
{"formula": "Cs2U3HfO12", "space_group": "R-3m", "property": "refractive index and optical absorption", "method": {"name": "r²SCAN by independent particles, moved to HSE06's gap, without excitons, local fields, phonons or spin–orbit coupling", "program": "dft", "known_error": "In our tests on 54 crystals with direct gaps over 1.2 eV, it missed the refractive index measured below the gap by 3% on average, while Abbe numbers were about a quarter too high, and absorption near the edge was often only half the measured."}, "notes": ["The onsets share the error of HSE06's gap. In our three tests on gaps that end in an empty f level, HSE06 without spin–orbit coupling lay 0 to 1.1 eV above the measured optical gap.", "The remaining notes are on the crystal's structure and ground state.", "Where empty 5f levels set the gap, that in r²SCAN can be far narrower than a hybrid functional's, and we haven't tested it against measurement.", "With spin–orbit coupling a gap in r²SCAN is usually too narrow, so it needn't be nearer the real one than the gap without."], "caution": "Some of these results are doubtful; see the notes after them.", "structure": {"cell": {"a": 7.924, "c": 18.533}, "sites": [["Cs", "6c", 0, 0, 0.3735], ["U", "9d", 0.5, 0, 0.5], ["Hf", "3a", 0, 0, 0], ["O", "18h", 0.1247, 0.8753, 0.9367], ["O", "18h", 0.1272, 0.8728, 0.1905]], "relaxed_in": "r²SCAN", "starting_structure": "a calculated one from the Alexandria database"}, "values": {"refractive_index_at_long_wavelengths": 1.97, "electronic_permittivity": 3.87, "refractive_index_at_589_nm": 2.02, "refractive_index_at_589_nm_by_polarisation": {"across c": 2.03, "along c": 2.02}, "birefringence_at_long_wavelengths": 0.0, "birefringence_at_589_nm": 0.011, "abbe_number": 23, "onset_of_direct_absorption_at_1_per_μm_eV": 4.22, "onset_above_band_gap_eV": 0.5, "onset_of_direct_absorption_at_10_per_μm_eV": 4.56, "direct_absorption_at_589_nm_per_μm": 0, "efficiency_of_an_ideal_solar_cell_0.5_μm_thick_by_direct_absorption_percent": 0.0}, "ground_state": {"method": "r²SCAN", "program": "dft", "energy_above_hull_meV_per_atom": 0, "magnetic_order": "none"}, "notes_on_the_results": {"notes": ["Every transition is moved up by 1.65 eV, which makes the least direct gap 3.72 eV, as in HSE06. That is also its band gap.", "The transition across r²SCAN's least direct gap, at Γ, is forbidden or nearly so: its Kane energy 2|p|²/m is under 0.01 eV. The first transition at that point whose mean Kane energy is 1 eV or more lies 2.40 eV higher.", "Direct absorption that is under 1 per μm, but can still matter in a thick piece, begins at the least direct gap of 3.72 eV.", "Some polarisation reaches 1 per μm at 4.21 eV, and at 4.43 eV all of them do, a spread of 0.22 eV. By axis, it is first reached at 4.21 eV across c and 4.43 eV along c.", "Up to 11 eV, the mean ε₂, smoothed by 0.1 eV, has peaks of 3.7 at 4.9 eV, 3.9 at 7.8 eV and 3.8 at 8.5 eV.", "With an empty 5f shell, the real absorption can begin far under HSE06's gap. UO₃'s begins about 1 eV under it (Wei et al., Chem. Sci. 16, 6744, 2025), and uranyl salts absorb from 2.5 eV (Skrodzki et al., Sci. Rep. 8, 11629, 2018), though our HSE06 gives UO₂F₂ a gap of 5.0 eV. If p, d or f levels of uranium form a band edge, spin–orbit coupling mixes them, which can brighten a weak or forbidden transition, though not one that parity forbids, and can shrink the spread between polarisations. r²SCAN misplaces the f levels of uranium, so the transitions from or to them are unreliable.", "Spin–orbit coupling, which is left out, narrows the least direct gap by 0.50 eV, and may move the onsets by as much. A solar cell's efficiency could be far from this one."]}, "run_times": {"this_property": ["HSE06 single point with band energies (18 atoms, 3×3×3 k-mesh, bands at 6 k-points): 2.0 min on 16 vCPUs (AMD EPYC).", "r²SCAN single point with independent-particle optics (18 atoms, 4×4×4 k-mesh, 186 bands, k·p interpolation between the k-points): 1.8 min on 4 vCPUs (AMD EPYC).", "r²SCAN single point with independent-particle optics (18 atoms, 4×4×4 k-mesh, 1 k-point for the optics, 70 empty bands): 32 s on 4 vCPUs (AMD EPYC).", "Together these used 41 vCPU-minutes."]}}